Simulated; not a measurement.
{"formula": "SrRu4P12", "space_group": "Im-3", "property": "Mössbauer parameters", "of": {"nucleus": "99Ru"}, "method": {"name": "r²SCAN", "program": "dft", "known_error": "In our tests its isomer shifts missed 11 measured ones by 0.06 mm/s on average, of a range of 1.9."}, "notes": ["The parameters are for atoms at rest. Velocities are for the γ ray of 89.4 keV. The coupling is eQVzz, for the excited level's tabulated quadrupole moment Q of +231 mb (Stone, IAEA, INDC(NDS)-0833, 2021).", "The isomer shift is against Ru metal, from the density at the nucleus by a straight line that is fitted to the measured shifts of 11 sites. Four of those are complex ions, which we calculated in salts of our own choice. We haven't compared this nucleus's calculated couplings with measured ones."], "structure": {"cell": {"a": 8.087}, "sites": [["Sr", "2a", 0, 0, 0], ["Ru", "8c", 0.25, 0.25, 0.25], ["P", "24g", 0, 0.1435, 0.3598]], "relaxed_in": "r²SCAN", "starting_structure": "a guess, made by putting other elements into another crystal's structure, and relaxing or resizing it with learned potentials"}, "values": {"sites": {"Ru": {"isomer_shift_mm_per_s": -0.23, "quadrupole_coupling_mm_per_s": 0.66, "Vzz_1e21_V_per_m2": 8.47, "asymmetry": 0, "Vzz_axis": "along ⟨111⟩"}}}, "ground_state": {"method": "r²SCAN", "program": "dft", "energy_above_hull_meV_per_atom": 15, "magnetic_order": "none"}, "notes_on_the_results": {"notes": ["By Löwdin's projections, Ru's d orbitals hold 7.49 electrons, and dxy + dx²−y² − (dxz + dyz)/2 − dz² is −0.09, with z along the axis of Vzz. These counts move charge from anions to cations, so they compare only between sites with like neighbours, and to about 0.03 electron. A positive imbalance makes Vzz more positive, but uneven p orbitals, which aren't counted, often outweigh it."]}, "run_times": {"this_property": ["r²SCAN single point with electric field gradients (17 atoms, 9×9×9 k-mesh): 4 s on 16 vCPUs (AMD EPYC).", "r²SCAN single point with electric field gradients (17 atoms, 7×7×7 k-mesh): 11 s on 4 vCPUs (AMD EPYC).", "r²SCAN single point (17 atoms, 7×7×7 k-mesh): 21 s on 4 vCPUs (AMD EPYC).", "Together these used 3.2 vCPU-minutes."]}}